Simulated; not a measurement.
{"formula": "Tl6MgI2Br6", "space_group": "Fm-3m", "property": "effective masses", "method": {"name": "r²SCAN+rVV10 without spin–orbit coupling or phonons, as the bare bands' conductivity masses, averaged over each edge's carriers at 300 K", "program": "The DFT code and BoltzTraP2 26.3.1", "known_error": "Without spin–orbit coupling, masses in compounds of Tl, Pb, Bi, Po or At can be far off, and in our tests on two lead chalcogenides were about four times the measured ones or more."}, "notes": ["The distance to the next band is the least at one k-point, among the states within 0.1 eV of the edge.", "Spin–orbit coupling on its heavy atoms can change the masses markedly.", "Spin–orbit coupling splits a degenerate valence top, and in our tests on nine cubic crystals made the holes' density-of-states mass 1.8 times lighter.", "The remaining notes are on the crystal's structure and ground state.", "Without spin–orbit coupling, the gap in r²SCAN+rVV10 of a halide of Tl or Pb is typically about 10% too narrow.", "With spin–orbit coupling a gap in r²SCAN+rVV10 is usually too narrow, so it needn't be nearer the real one than the gap without."], "structure": {"cell": {"a": 13.315}, "sites": [["Tl", "24d", 0, 0.25, 0.25], ["Mg", "4a", 0, 0, 0], ["I", "8c", 0.25, 0.25, 0.25], ["Br", "24e", 0.2056, 0, 0]], "relaxed_in": "r²SCAN+rVV10", "starting_structure": "a calculated one, made by putting other elements into a structure from the Materials Project or the Crystallography Open Database and relaxing it with the learned potential PET-OMat"}, "values": {"electron_mass_mₑ": 0.65, "electron_density_of_states_mass_mₑ": 1.4, "effective_density_of_conduction_states_at_300_K_per_cm3": 4e+19, "conduction_bottom_at": "Γ", "distance_to_the_next_conduction_band_eV": 0.0, "hole_mass_mₑ": 0.55, "hole_density_of_states_mass_mₑ": 1.8, "effective_density_of_valence_states_at_300_K_per_cm3": 6.2e+19, "valence_top_at": "Γ", "distance_to_the_next_valence_band_eV": 0.0}, "ground_state": {"method": "r²SCAN+rVV10", "program": "dft", "energy_above_hull_meV_per_atom": 78, "magnetic_order": "none"}, "notes_on_the_results": {"notes": ["Three bands meet at the conduction bottom, to within 5 meV.", "Three bands meet at the valence top, to within 5 meV."]}, "run_times": {"this_property": ["r²SCAN+rVV10 single point with band energies (15 atoms, 16 k-points, bands at 10 k-points): 18 s on 4 vCPUs (Intel Xeon).", "r²SCAN+rVV10 single point with band energies, 5 runs (15 atoms, 16 k-points): from 18 s (bands at 168 k-points) to 78 s (bands at 320 k-points) on 16 vCPUs, summing to 3.1 min.", "BoltzTraP2, band interpolation and Boltzmann transport (15 atoms, 7 bands, 410 irreducible k-points): 10 s on 4 vCPUs (AMD EPYC).", "Together these used 51 vCPU-minutes."]}}